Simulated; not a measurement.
{"formula": "HfPd12Sn3", "space_group": "P4/mmm", "property": "plasma frequency and Fermi velocity", "method": {"name": "r²SCAN", "program": "The DFT code and BoltzTraP2 26.3.1", "known_error": "In our tests on 28 metals, its plasma frequencies missed the measured ones by 13% in the median and were mostly too high, most of all in the magnets Fe and FeSn, at 1.7 and 2.6 times the measured."}, "notes": ["BoltzTraP2 interpolated the bands from 546 irreducible k-points. The sums over the Fermi surface are at 300 K, without spin–orbit coupling. The plasma frequency is Drude's, unscreened. All electrons are taken to have one mean free path λ, which isn't calculated. Correlations that make electrons heavier are left out."], "structure": {"cell": {"a": 3.998, "c": 15.983}, "sites": [["Hf", "1a", 0, 0, 0], ["Pd", "1c", 0.5, 0.5, 0], ["Pd", "1d", 0.5, 0.5, 0.5], ["Pd", "2h", 0.5, 0.5, 0.249], ["Pd", "4i", 0, 0.5, 0.1224], ["Pd", "4i", 0, 0.5, 0.3746], ["Sn", "1b", 0, 0, 0.5], ["Sn", "2g", 0, 0, 0.2505]], "relaxed_in": "r²SCAN", "starting_structure": "a calculated one from the Alexandria database"}, "values": {"plasma_frequency_eV": 2.44, "rms_fermi_velocity_1e5_m_per_s": 4.34, "resistivity_times_mean_free_path_1e-16_ohm_m2": 37.5, "lowest_plasma_frequency_eV": 2.13, "highest_plasma_frequency_eV": 2.58, "resistivity_times_mean_free_path_along_best_axis_1e-16_ohm_m2": 34.1, "resistivity_times_mean_free_path_along_worst_axis_1e-16_ohm_m2": 46.7}, "ground_state": {"method": "r²SCAN", "program": "dft", "energy_above_hull_meV_per_atom": 0, "magnetic_order": "none"}, "notes_on_the_results": {"notes": ["The plasma frequency is 2.58 eV in the ab plane and 2.13 along c, with a root mean square of 2.44. On their own k-mesh, these sums have 0.19 states per eV and atom at the Fermi level.", "The resistivity times λ is 34.1 × 10⁻¹⁶ Ω m² in the ab plane and 46.7 along c, with a harmonic mean of 37.5."]}, "run_times": {"this_property": ["r²SCAN single point with band energies, 7 runs (16 atoms, 196 k-points): from 12 s (bands at 40 k-points) to 82 s (bands at 320 k-points) on 16 vCPUs, summing to 4.1 min.", "BoltzTraP2, band interpolation and Boltzmann transport, 4 runs (16 atoms, 12 bands): from 2 s (40 irreducible k-points) to 5 s (546 irreducible k-points) on 4 vCPUs (AMD EPYC), summing to 12 s.", "Together these used 66 vCPU-minutes."]}}